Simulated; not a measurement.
{"formula": "Li3AlH6", "space_group": "R-3", "property": "lattice thermal conductivity", "of": {"temperature_K": 300}, "method": {"name": "the phonons' Boltzmann equation with three-phonon, four-phonon and isotope scattering, and wave-like tunnelling between branches, on forces from r²SCAN", "program": "The DFT code, phono3py 4.13 and FourPhonon 1.3, with our own scripts for the force constants", "known_error": "In our test of r²SCAN near 300 K on 7 crystals with such strongly damped phonons, it was typically a factor of 1.4 from the measured value, and mostly too low. None of those was a metal or a magnet, or held hydrogen."}, "notes": ["The conductivity is a mean over directions, for the perfect lattice as it is at 0 K, whether or not that survives to this temperature.", "The force constants were fitted to the forces in 70 randomly displaced supercells, with Born charges found by perturbation theory with r²SCAN.", "The strongest bonds set the cubic forces' share, which says little of a loosely held atom.", "The carriers' medians are weighted by the heat that each mode carries, and that of the free path needn't be the product of the other two. These medians follow whichever modes still carry the heat, so more scattering can raise them.", "Branches are counted from the lowest at each wavevector.", "The phonons' mesh has 375 wavevectors, and a listed mode's share of the heat is that of all its equivalent wavevectors together. The modes nearest Γ also stand for the longer waves that the mesh misses, so their shares, and those of the lowest frequencies, depend on the mesh.", "Tunnelling between branches is in the conductivity, and is left out of the shares of the heat and of the medians.", "Hydrogen's zero-point motion is large, and its effect on the force constants is left out. In our test, r²SCAN gave LiH 1.5 times its measured conductivity, and NaH 3 times a pressed pellet's.", "An element's sites are numbered in the order in which the structure lists them.", "Wavevectors q are in the reciprocal axes of the conventional cell.", "The remaining notes are on the crystal's structure and ground state.", "The gap in r²SCAN is typically 20 to 30% too narrow, by our tests."], "caution": "Some of these results are doubtful; see the notes after them.", "values": {"conductivity_W_per_m_K": 7.0, "conductivity_by_axis_W_per_m_K": {"a": 6.9, "b": 6.9, "c": 7.0}, "isotopically_pure_conductivity_W_per_m_K": 7.0, "conductivity_in_100_nm_grains_W_per_m_K": 5.2, "conductivity_by_axis_within_one_100_nm_grain_W_per_m_K": {"a": 5.4, "b": 5.4, "c": 4.8}, "frequency_below_which_heat_is_carried_in_100_nm_grains_cm-1": {"50%": 121, "90%": 192}, "percent_of_heat_by_the_lowest_three_branches_in_100_nm_grains": 83, "lattice_thermal_diffusivity_mm2_per_s": 3.0, "isochoric_heat_capacity_MJ_per_m3_K": 2.29, "heat_carriers": {"median_free_path_nm": 29, "median_speed_km_per_s": 5.1, "median_lifetime_ps": 4.8, "percent_of_heat_capacity_that_carries_half_the_heat": 0.91}, "frequency_below_which_heat_is_carried_cm-1": {"50%": 104, "90%": 181}, "percent_of_heat_by_frequency_cm-1": {"0 to 50": 8, "50 to 75": 18, "75 to 100": 18, "100 to 125": 17, "125 to 150": 16, "150 to 175": 11, "175 to 200": 5, "200 to 225": 3, "over 225": 4}, "percent_of_heat_by_branch": {"1": 23, "2": 30, "3": 33, "4": 4, "5": 4, "6": 1, "7 to 60": 4}, "modes_that_carry_the_most_heat": [{"branch": 2, "at": "q = (1/5, 0, 0)", "equivalent_wavevectors": 6, "frequency_cm-1": 58, "speed_km_per_s": 6.0, "lifetime_ps": 13, "percent_of_heat": 5.8}, {"branch": 3, "at": "q = (0, 1/5, 1/5)", "equivalent_wavevectors": 6, "frequency_cm-1": 104, "speed_km_per_s": 8.5, "lifetime_ps": 7.9, "percent_of_heat": 5.4}, {"branch": 3, "at": "q = (1/5, 0, 0)", "equivalent_wavevectors": 6, "frequency_cm-1": 82, "speed_km_per_s": 8.3, "lifetime_ps": 6.0, "percent_of_heat": 4.9}, {"branch": 3, "at": "q = (1/5, 0, 1/5)", "equivalent_wavevectors": 6, "frequency_cm-1": 99, "speed_km_per_s": 8.3, "lifetime_ps": 6.7, "percent_of_heat": 4.3}, {"branch": 2, "at": "q = (0, 0, 1/5)", "equivalent_wavevectors": 2, "frequency_cm-1": 37, "speed_km_per_s": 5.1, "lifetime_ps": 39, "percent_of_heat": 3.0}, {"branch": 1, "at": "q = (0, 0, 1/5)", "equivalent_wavevectors": 2, "frequency_cm-1": 37, "speed_km_per_s": 5.1, "lifetime_ps": 39, "percent_of_heat": 3.0}, {"branch": 3, "at": "q = (0, 0, 1/5)", "equivalent_wavevectors": 2, "frequency_cm-1": 57, "speed_km_per_s": 7.9, "lifetime_ps": 15, "percent_of_heat": 2.7}, {"branch": 3, "at": "q = (0, 1/5, 2/5)", "equivalent_wavevectors": 6, "frequency_cm-1": 140, "speed_km_per_s": 7.5, "lifetime_ps": 6.0, "percent_of_heat": 2.5}], "heat_capacity_weighted_anharmonic_linewidth_percent_of_frequency": 5.4, "cubic_forces_at_classical_thermal_displacements_percent_of_harmonic": 20, "four_phonon_percent_of_heat_carrying_phonons_scattering": 7, "tunnelling_percent_of_conductivity": 10}, "structure": {"cell": {"a": 7.984, "c": 9.411}, "sites": [["Li", "18f", 0.0431, 0.2685, 0.2078], ["Al", "3a", 0, 0, 0], ["Al", "3b", 0, 0, 0.5], ["H", "18f", 0.0227, 0.1828, 0.8883], ["H", "18f", 0.027, 0.195, 0.4003]], "relaxed_in": "r²SCAN", "starting_structure": "a measured one, of the deuterated compound, from the Crystallography Open Database"}, "ground_state": {"method": "r²SCAN", "program": "dft", "energy_above_hull_meV_per_atom": 0, "magnetic_order": "none"}, "notes_on_the_results": {"notes": ["The conductivity would be 7% higher without four-phonon scattering, and unchanged in the relaxation-time approximation.", "Our own correction for the longest sound waves, which phono3py's mesh samples poorly, gives 14% of the conductivity.", "The grains' walls are taken to scatter every phonon. The conductivity in grains includes 0.64 W/(m K) of tunnelling, which was calculated again with the walls' scattering added to the modes' widths. The values by axis within one grain include tunnelling.", "Tunnelling isn't calculated again for the mean values without four-phonon scattering and with one isotope of each element, but is held at 0.68 W/(m K).", "By the fitted force constants, the lowest optical mode at Γ is 198 cm⁻¹, with 65% of its kinetic energy on Al (42% on Al1 and 23% on Al2) and 30% on Li; and the lowest mode of the waves that double the cell, at q = (1/2, 0, 1/2), is 137 cm⁻¹, with 52% of its kinetic energy on Al (52% on Al2) and 39% on Li. A mode can be low because its atoms are heavy, so these shares needn't show which atom is held most loosely.", "At 300 K its phonons are strongly damped. Heat then also shifts their frequencies, which is left out, and can change the value by a third or more.", "A separate calculation of its harmonic spectrum, by frozen waves, found no imaginary mode at its own wavevectors."]}, "run_times": {"this_property": ["Drawing of randomly displaced supercells: 2 s on 4 vCPUs (Intel Xeon).", "r²SCAN single point, 72 runs: from 3 s (60 atoms, 9 k-points) to 13 s (100 atoms, 18 k-points) on 16 vCPUs, summing to 9.8 min.", "r²SCAN single point, 2 runs (60 atoms, 2×2×2 k-mesh): 10 to 15 s each on 4 vCPUs (AMD EPYC).", "r²SCAN DFPT permittivity and Born charges with their ground state (20 atoms, 54 k-points, further k-points of its own for the field's response): 6 s on 16 vCPUs (AMD EPYC).", "phono3py and FourPhonon, phonon Boltzmann transport with three-phonon scattering and randomly sampled four-phonon processes, after a fit of force constants to given forces (20 atoms, 375 three-phonon q-points): 3.9 min on 16 vCPUs (AMD EPYC).", "Together these used 3.7 vCPU-hours."]}}